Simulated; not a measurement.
{"formula": "SnS2", "space_group": "R-3m", "property": "electronic permittivity and Born charges", "method": {"name": "HSE06 perturbation theory, with the ions held, on the structure from r²SCAN+rVV10", "program": "dft", "known_error": "In our tests of HSE06 on 19 crystals without moments, the electronic permittivity was typically 2% from the measured one, and at worst 35% too low."}, "notes": ["The indices and the reflectance, at normal incidence, hold well below the gap and above the vibrations, and the polarisability is by Clausius and Mossotti's relation. A single permittivity is a mean over directions, and the single index and the reflectance follow from the mean electronic permittivity. The principal indices are listed lowest first, and the birefringence is their spread.", "Tensors have x along a and y in the plane of a and b, and a Born tensor is that of the atom at its site's listed position, with a row for each direction of the field. An element's sites are numbered in the structure's order.", "The structure's stability wasn't tested in HSE06.", "The values leave out spin–orbit coupling.", "The remaining notes are on the crystal's structure and ground state.", "A crystal with this formula and space group has been made, but this one began from another, predicted structure, and needn't have the same arrangement of atoms.", "The gap in r²SCAN+rVV10 is typically 20 to 30% too narrow, by our tests."], "caution": "Some of these results are doubtful; see the notes after them.", "values": {"electronic_permittivity": 6.34, "refractive_index": 2.52, "principal_refractive_indices": [2.166, 2.678, 2.678], "birefringence": 0.512, "reflectance_below_the_gap": 0.186, "electronic_polarisability_Å3_per_formula_unit": 10.6, "electronic_permittivity_tensor": [[7.17, 0, 0], [0, 7.17, 0], [0, 0, 4.69]], "born_charges_e": [{"site": "Sn", "mean": 3.92, "tensor": [[5.0, 0, 0], [0, 5.0, 0], [0, 0, 1.77]]}, {"site": "S1", "mean": -1.95, "tensor": [[-2.48, 0, 0], [0, -2.48, 0], [0, 0, -0.9]]}, {"site": "S2", "mean": -1.97, "tensor": [[-2.52, 0, 0], [0, -2.52, 0], [0, 0, -0.88]]}]}, "measured": ["Measured on SnS2 (P-3m1): electronic permittivity 5.7 (along c, infrared reflectivity).", "Measured on SnS2 (P-3m1): refractive index 2.85 (in the basal plane).", "Measured on SnS2 (P-3m1): refractive index 2.16 (along c).", "Measured on SnS2 (CdI2 type, P-3m1): size of the birefringence 0.69 (single crystal, at 690 nm)."], "structure": {"cell": {"a": 3.661, "c": 35.928}, "sites": [["Sn", "6c", 0, 0, 0.0829], ["S", "6c", 0, 0, 0.2097], ["S", "6c", 0, 0, 0.3755]], "relaxed_in": "r²SCAN+rVV10", "starting_structure": "a calculated one from the Open Quantum Materials Database"}, "ground_state": {"method": "r²SCAN+rVV10", "program": "dft", "energy_above_hull_meV_per_atom": 0, "magnetic_order": "none"}, "notes_on_the_results": {"notes": ["Those differ slightly, which adds to the error of any difference between the runs, and can by itself fail a check.", "The field's first k-mesh was too coarse, so HSE06's response is from a finer one."]}, "run_times": {"this_property": ["HSE06 single point (6 atoms, 49 k-points): 9 s on 16 vCPUs (Intel Xeon).", "HSE06 DFPT permittivity and Born charges with their ground state (6 atoms, 49 k-points): 5.8 min on 16 vCPUs (Intel Xeon).", "r²SCAN DFPT permittivity and Born charges with their ground state (6 atoms, 49 k-points): 71 s on 4 vCPUs (Intel Xeon).", "r²SCAN DFPT permittivity and Born charges with their ground state (6 atoms, 121 k-points, further k-points of its own for the field's response): 33 s on 4 vCPUs (AMD EPYC).", "HSE06 DFPT permittivity and Born charges with their ground state (6 atoms, 128 k-points, further k-points of its own for the field's response): 58 s on 32 vCPUs (Intel Xeon).", "Together these used 2.2 vCPU-hours."]}}